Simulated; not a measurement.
{"formula": "Ti2FePdSb2", "space_group": "I-42d", "property": "core-level shift in X-ray photoemission", "of": {"line": "Pd 3d", "reference": "palladium, in space group 225"}, "method": {"name": "r²SCAN without spin–orbit coupling, with a core electron taken out of one atom in a supercell of 48 atoms, and the valence electrons relaxed (ΔSCF). Our own script subtracts the reference crystal's result", "program": "VASP 6.6.1", "known_error": "Our only tests on magnets were ten lines of Fe, Co, Ni, NiO, Co₃Sn₂S₂, CuBi₂O₄ and VN (to which r²SCAN gives moments), of which divalent Cu's lay 1.5 eV below the measured one, and the others from 0.7 below to 0.4 above, while in ionic oxides without moments most lines were about 1 eV too high."}, "notes": ["Counted from the valence band's top, as the known error's measurements of such crystals are too, a shift tells as much of that top as of the atom's charge. Counted from the Fermi level, as most spectra are, the line would lie higher by up to that top's real distance from the conduction band. The top is r²SCAN's, whose error differs between kinds of state, so a small shift between two crystals with unlike tops may be the functional's.", "If the valence band's top is mainly of the p states of Sb, spin–orbit coupling would raise it, and the shift with it, by tenths of an eV.", "A positive shift is a higher binding energy than the reference's. The initial-state part is from the level's depth in the ground state, and the screening part is positive where the hole is screened less well than in the reference. Satellites, vibrations and surfaces are left out.", "The level's depth is from the crystal's own cell, and the screening part from two runs of the supercell with the same settings, with the hole and without. There the hole's atom is a species of its own, and the others may have softer PAW files.", "The reference was calculated at its measured structure.", "The remaining notes are on the crystal's structure and ground state.", "r²SCAN's large moments can open a gap in a chalcogenide or pnictide of Fe, Co or Ni that is really a metal, as FeSe is, though a real gap may also be over twice as wide.", "r²SCAN can choose the wrong magnetic order, or give one to a crystal that really has none."], "caution": "Some of these results are doubtful; see the notes after them.", "structure": {"cell": {"a": 6.061, "c": 11.979}, "sites": [["Ti", "8d", 0.2342, 0.25, 0.125], ["Fe", "4a", 0, 0, 0], ["Pd", "4b", 0, 0, 0.5], ["Sb", "8d", 0.7635, 0.25, 0.125]], "relaxed_in": "r²SCAN", "starting_structure": "a calculated one from the Open Quantum Materials Database"}, "values": {"binding_energy_shift_eV": null, "counted_from": "the valence band's top", "reference_counted_from": "the Fermi level"}, "ground_state": {"method": "r²SCAN", "program": "our DFT code", "energy_above_hull_meV_per_atom": 0, "magnetic_order": "ferrimagnetic"}, "notes_on_the_results": {"notes": ["Without any hole, VASP's electrons ended with other moments, and so not in the crystal's own state. These numbers are that other state's, and aren't counted as this crystal's values.", "These are the figures that aren't counted. Pd: 337.53 eV, which is 2.45 higher than in palladium: +1.64 from the level's depth in the ground state, and +0.81 from the screening of the hole.", "The spins were started in the crystal's ferrimagnetic order. The reference, palladium, is calculated with no moments allowed, so any shift includes what the moments themselves do.", "The permittivity couldn't be calculated, so the supercell is left charged, with no correction for that. The energies may be too low by 0.1 to 0.3 eV."]}, "run_times": {"this_property": ["Our DFT code, PBEsol+U DFPT permittivity and Born charges with their ground state, stopped by an error (12 atoms, 147 k-points, spin-polarised): 1.8 min on 16 vCPUs (AMD EPYC).", "Its runs, timed or not, include those on its reference."]}}